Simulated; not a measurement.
{"formula": "Mn2RhTe6", "space_group": "P-31m", "property": "magnetic ground state among collinear orders", "method": {"name": "r²SCAN+rVV10", "program": "dft", "known_error": "On metals of V to Ni other than oxides and halides in our tests, it told rightly whether a magnet has a net moment or is an antiferromagnet in 82 of 96, made strong magnets' net moments 14% too large on average, and gave moments to 13 of 22 that have no magnetic order. Its competing phases and elements may have used one too. Put on one zero, their energies agreed within 0.13 meV per atom in nine of ten, but about one magnetic run in fifty ended in another state."}, "notes": ["The moments are spins alone, and a site's is that within a sphere whose radius is about 0.4 of its atom's shortest bond.", "The values with spin–orbit coupling rest on a further run, with no atom moved and the spins started along c. All the others leave it out.", "Plain r²SCAN's moments in the antiferromagnetic metals that we tested were about right where the measured ones are large, but 1 to 2 μB too high where those are about 2 μB or less. Plain r²SCAN also gives moments, small or large, to many metals that have no magnetic order."], "caution": "Some of these results are doubtful; see the notes after them.", "values": {"magnetic_order": "antiferromagnetic", "kind_of_order_is_decided_in_this_method": true, "net_moment_μB_per_formula_unit": 0.0, "site_moments_μB": {"Mn": [3.6, -3.6], "Te": [0.12, -0.12]}, "with_spin_orbit": {"sizes_of_spin_moments_μB": {"Mn": 3.61}}, "without_it_on_the_same_k_points": {"sizes_of_spin_moments_μB": {"Mn": 3.61}}, "list_of_orders": [{"order": "the ground state's order (spins opposed in none of the Mn–Mn pairs at 3.92 Å and all at 5.77 Å)", "energy_meV_per_magnetic_atom": -6.6}, {"order": "parallel spins", "energy_meV_per_magnetic_atom": 0}, {"order": "spins opposed in 1/3 of the Mn–Mn pairs at 3.92 Å and none at 5.77 Å", "energy_meV_per_magnetic_atom": 15.9}, {"order": "spins opposed in 1/3 of the Mn–Mn pairs at 3.92 Å and all at 5.77 Å", "energy_meV_per_magnetic_atom": 21}, {"order": "spins opposed in all of the Mn–Mn pairs at 3.92 Å and none at 5.77 Å", "energy_meV_per_magnetic_atom": 52}]}, "structure": {"cell": {"a": 6.844, "c": 5.699}, "sites": [["Mn", "2c", "1/3", "2/3", 0], ["Rh", "1a", 0, 0, 0], ["Te", "6k", 0.3286, 0, 0.2497]], "relaxed_in": "r²SCAN+rVV10", "starting_structure": "a calculated one from the Alexandria database"}, "ground_state": {"method": "r²SCAN+rVV10", "program": "dft", "energy_above_hull_meV_per_atom": 26}, "notes_on_the_results": {"notes": ["By their coarse meshes of k-points, the list's energies can be several meV off.", "Spins are parallel out to 3.95 Å, and opposed in all of the Mn–Mn pairs at 5.70 Å and in none at 6.84 Å. The spins form alternating (001) layers, 5.7 Å apart.", "This is the lowest state found from eight collinear starts. The list's distances and energies, per Mn, are from rougher runs with fewer k-points, on the structure relaxed from parallel spins. With the two compared states relaxed and with the full k-points, this state lies 8.7 meV per Mn below parallel spins. The list leaves out further states, from +35 up."]}}